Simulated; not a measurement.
{"formula": "MgNiCo5O12", "space_group": "P1", "property": "electric field gradients and quadrupole couplings", "method": {"name": "r²SCAN+U+rVV10 (U = 2.4 eV on Ni and 2.3 eV on Co)", "program": "our DFT code", "known_error": "In our tests on 74 crystals, none a known magnet or with a U, 83 quadrupole couplings lay typically 10% from the measured ones, but small ones can be far off, and in four salts with nearly degenerate d orbitals Fe's Mössbauer splittings were mostly 1.6 to 3 times too large."}, "notes": ["The gradients are for atoms at rest. Vzz is the tensor's principal value of largest size. A coupling is the size of eQVzz/h, for the isotope's tabulated quadrupole moment Q (Stone, IAEA, INDC(NDS)-0833, 2021). A site's number counts its element's sites in the structure's order.", "The gradient at Ni is less sure than the known error says. In our repeats of gradients over 0.3 × 10²¹ V/m² that passed our other checks, our DFT code's and VASP's sizes differed by over a quarter at 17 of 48 sites of Ni and 12 of 44 of Ir, against 4% of all others.", "The gradients are those of the magnetic state, whose order, uneven filling of the orbitals or slight distortion can give a site a gradient or an asymmetry that the structure's symmetry forbids. Where it makes a site's atoms differ, the largest is given. An NQR line leaves out the hyperfine field of that order, which would split it.", "The remaining notes are on the crystal's structure and ground state.", "In our tests on oxides, the gap in r²SCAN with a U missed measured ones by 0.5 eV on average, and was about as often too wide as too narrow.", "r²SCAN+U+rVV10 can choose the wrong magnetic order, or give one to a crystal that really has none.", "With a U, an order of the d orbitals can distort a crystal far more than it really does."], "caution": "Some of these results are doubtful; see the notes after them.", "values": {"sites": {"Mg": {"Vzz_1e21_V_per_m2": -0.84, "asymmetry": 0.12, "isotope": "25Mg", "quadrupole_coupling_size_MHz": 4.06, "highest_NQR_line_MHz": 1.21}, "Ni": {"Vzz_1e21_V_per_m2": 2.88, "asymmetry": 0.54, "isotope": "61Ni", "quadrupole_coupling_size_MHz": 11.3, "highest_NQR_line_MHz": 5.9}, "Co1": {"Vzz_1e21_V_per_m2": 12.7, "asymmetry": 0.3, "Vzz_axis": "at 62° to its shortest bond (to O)", "isotope": "59Co", "quadrupole_coupling_size_MHz": 129, "highest_NQR_line_MHz": 27.4}, "Co2": {"Vzz_1e21_V_per_m2": 3.29, "asymmetry": 0.35, "Vzz_axis": "towards a neighbouring O", "isotope": "59Co", "quadrupole_coupling_size_MHz": 33.4, "highest_NQR_line_MHz": 7.06}, "Co3": {"Vzz_1e21_V_per_m2": -1.07, "asymmetry": 0.4, "Vzz_axis": "at 57° to its shortest bond (to O)", "isotope": "59Co", "quadrupole_coupling_size_MHz": 10.8, "highest_NQR_line_MHz": 2.28}, "Co4": {"Vzz_1e21_V_per_m2": 14.0, "asymmetry": 0.18, "Vzz_axis": "at 58° to its shortest bond (to O)", "isotope": "59Co", "quadrupole_coupling_size_MHz": 142, "highest_NQR_line_MHz": 30.4}, "Co5": {"Vzz_1e21_V_per_m2": 13.1, "asymmetry": 0.23, "Vzz_axis": "at 61° to its shortest bond (to O)", "isotope": "59Co", "quadrupole_coupling_size_MHz": 133, "highest_NQR_line_MHz": 28.4}, "O1": {"Vzz_1e21_V_per_m2": -2.37, "asymmetry": 0.58, "isotope": "17O", "quadrupole_coupling_size_MHz": 1.47, "highest_NQR_line_MHz": 0.416}, "O2": {"Vzz_1e21_V_per_m2": -4.78, "asymmetry": 0.59, "isotope": "17O", "quadrupole_coupling_size_MHz": 2.96, "highest_NQR_line_MHz": 0.838}, "O3": {"Vzz_1e21_V_per_m2": -5.98, "asymmetry": 0.57, "isotope": "17O", "quadrupole_coupling_size_MHz": 3.7, "highest_NQR_line_MHz": 1.05}, "O4": {"Vzz_1e21_V_per_m2": -3.62, "asymmetry": 0.51, "isotope": "17O", "quadrupole_coupling_size_MHz": 2.24, "highest_NQR_line_MHz": 0.642}, "O5": {"Vzz_1e21_V_per_m2": -2.34, "asymmetry": 0.54, "isotope": "17O", "quadrupole_coupling_size_MHz": 1.45, "highest_NQR_line_MHz": 0.414}, "O6": {"Vzz_1e21_V_per_m2": -4.47, "asymmetry": 0.64, "isotope": "17O", "quadrupole_coupling_size_MHz": 2.77, "highest_NQR_line_MHz": 0.777}, "O7": {"Vzz_1e21_V_per_m2": -5.72, "asymmetry": 0.68, "isotope": "17O", "quadrupole_coupling_size_MHz": 3.54, "highest_NQR_line_MHz": 0.987}, "O8": {"Vzz_1e21_V_per_m2": 2.99, "asymmetry": 0.66, "isotope": "17O", "quadrupole_coupling_size_MHz": 1.85, "highest_NQR_line_MHz": 0.518}, "O9": {"Vzz_1e21_V_per_m2": -2.57, "asymmetry": 0.6, "isotope": "17O", "quadrupole_coupling_size_MHz": 1.59, "highest_NQR_line_MHz": 0.449}, "O10": {"Vzz_1e21_V_per_m2": -4.52, "asymmetry": 0.7, "isotope": "17O", "quadrupole_coupling_size_MHz": 2.8, "highest_NQR_line_MHz": 0.778}, "O11": {"Vzz_1e21_V_per_m2": -6.84, "asymmetry": 0.62, "isotope": "17O", "quadrupole_coupling_size_MHz": 4.23, "highest_NQR_line_MHz": 1.19}, "O12": {"Vzz_1e21_V_per_m2": -3.52, "asymmetry": 0.99, "isotope": "17O", "quadrupole_coupling_size_MHz": 2.18, "highest_NQR_line_MHz": 0.577}}}, "structure": {"cell": {"a": 4.819, "b": 4.824, "c": 9.338, "alpha": 85.04, "beta": 80.08, "gamma": 60.05}, "sites": [["Mg", "1a", 0, 0, 0], ["Ni", "1a", 0.5764, 0.003, 0.2605], ["Co", "1a", 0.0924, 0.001, 0.7185], ["Co", "1a", 0.2452, 0.6684, 0.2618], ["Co", "1a", 0.4188, 0.3349, 0.7382], ["Co", "1a", 0.7535, 0.6678, 0.7365], ["Co", "1a", 0.9096, 0.3388, 0.2649], ["O", "1a", 0.0484, 0.3198, 0.8419], ["O", "1a", 0.119, 0.6593, 0.6313], ["O", "1a", 0.2117, 0.3322, 0.3627], ["O", "1a", 0.2709, 0.0078, 0.1528], ["O", "1a", 0.3699, 0.6847, 0.842], ["O", "1a", 0.4642, 0.9987, 0.6328], ["O", "1a", 0.547, 0.6714, 0.3627], ["O", "1a", 0.6261, 0.3247, 0.152], ["O", "1a", 0.7356, 0.9981, 0.8423], ["O", "1a", 0.7798, 0.3465, 0.6322], ["O", "1a", 0.8717, 0.006, 0.3628], ["O", "1a", 0.9435, 0.6799, 0.1522]], "relaxed_in": "r²SCAN+U+rVV10 (U = 2.4 eV on Ni and 2.3 eV on Co)", "starting_structure": "a calculated one from the Materials Project"}, "ground_state": {"method": "r²SCAN+U+rVV10", "program": "our DFT code", "energy_above_hull_meV_per_atom": 139, "magnetic_order": "antiferromagnetic"}, "notes_on_the_results": {"notes": ["By Löwdin's projections, Co1's d orbitals hold 7.11 electrons, and dxy + dx²−y² − (dxz + dyz)/2 − dz² is +0.32, with z along the axis of Vzz; Co4's d orbitals hold 7.07 electrons, and dxy + dx²−y² − (dxz + dyz)/2 − dz² is +0.40, with z along the axis of Vzz; Co5's d orbitals hold 7.08 electrons, and dxy + dx²−y² − (dxz + dyz)/2 − dz² is +0.36, with z along the axis of Vzz. These counts move charge from anions to cations, so they compare only between sites with like neighbours, and to about 0.03 electron. A positive imbalance makes Vzz more positive, but uneven p orbitals, which aren't counted, often outweigh it.", "Where the asymmetry is near 1, Vzz's sign and axis say little.", "The remaining notes are on the crystal's structure and ground state.", "The crystal's structure is within 0.1 Å of space group Cm.", "The crystal's relaxation began in space group Cm with 19 atoms in the primitive cell, and didn't keep that symmetry.", "The electrons with a U may settle in several states, and this is the lowest that a search found in this cell."]}, "run_times": {"this_property": ["Our DFT code, r²SCAN+U+rVV10 single point with electric field gradients (38 atoms, 112 k-points, spin-polarised): 3.5 min on 16 vCPUs (AMD EPYC).", "Our DFT code, r²SCAN+U+rVV10 single point (38 atoms, 112 k-points, spin-polarised): 4.1 min on 16 vCPUs (AMD EPYC).", "Together these used 2.0 vCPU-hours."]}}